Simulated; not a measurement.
{"material": "amorphous B₆₀N₄₀ at 2.518 g/cm³", "nominal_atomic_percent": {"B": 60.0, "N": 40.0}, "how_its_cells_were_made": "Learned potentials (NEPs) cooled 6 melts of about 100 atoms (starting temperature 3900 to 4500 K) at 8.6 to 35 K/ps, at the stated density. Of several coolings of each, the amorphous one of lowest energy was annealed by the learned potential PET-MAD. The amorphous ones were 5 from NEP89. VASP, in r²SCAN+rVV10 without spin, then relaxed each glass's atoms at 0 K. Springs hindered gas molecules from forming while it was hot. The density is an input. So fast a quench leaves far more dangling bonds than a real film has, and the composition may really crystallise or unmix.", "remarks": ["Some of these results are doubtful; see the notes after them."], "cell": "Number 2 of 5. One cell's values scatter about the glass's.", "atoms_in_the_cell": {"B": 60, "N": 40}, "structure": {"method": "A learned potential's quench, last relaxed in r²SCAN+rVV10 by our DFT code.", "cubic_cell_side_angstrom": 9.272, "positions_angstrom": {"B": [[4.87, 0.25, 6.42], [8.28, 2.89, 4.71], [3.51, 7.7, 3.11], [2.65, 1.58, 1.04], [3.83, 3.19, 5.05], [5.89, 0.89, 2.19], [7.28, 4.56, 2.05], [5.68, 1.46, 0.43], [8.52, 7.11, 0.27], [7.85, 5.72, 9.11], [7.8, 0.84, 3.33], [1.0, 1.23, 1.56], [9.04, 1.78, 2.71], [0.74, 2.5, 7.51], [0.61, 7.88, 8.91], [1.97, 5.88, 1.76], [7.69, 7.61, 4.88], [9.17, 5.05, 5.46], [0.87, 7.09, 1.16], [5.34, 3.23, 2.72], [7.51, 7.0, 2.67], [7.31, 1.94, 1.92], [6.33, 5.85, 4.24], [8.38, 8.77, 0.32], [1.65, 6.28, 4.16], [1.99, 1.86, 5.46], [4.06, 5.42, 3.4], [6.02, 4.38, 8.18], [7.9, 3.89, 7.22], [0.74, 4.11, 3.27], [2.99, 5.65, 8.59], [4.75, 0.07, 0.7], [1.13, 0.19, 6.99], [4.46, 5.25, 5.76], [2.39, 4.03, 6.66], [1.01, 7.06, 6.4], [8.78, 3.57, 0.29], [0.72, 8.8, 1.2], [8.83, 2.12, 1.01], [7.31, 0.64, 5.8], [2.96, 7.93, 7.51], [2.58, 4.01, 1.2], [4.83, 7.66, 8.12], [6.59, 6.08, 6.76], [0.16, 0.86, 0.0], [6.62, 1.59, 8.13], [6.83, 8.44, 7.0], [5.94, 8.52, 2.63], [5.83, 3.55, 6.36], [8.7, 7.87, 1.79], [1.91, 8.74, 4.72], [4.99, 6.92, 1.26], [4.7, 2.89, 0.35], [7.68, 8.43, 3.26], [4.61, 5.24, 1.08], [3.87, 1.01, 4.01], [7.64, 1.09, 0.11], [2.28, 0.15, 2.07], [0.75, 4.88, 7.67], [5.7, 1.7, 4.57]], "N": [[1.54, 0.5, 5.64], [3.3, 4.4, 5.67], [2.81, 9.0, 3.51], [3.25, 2.81, 0.73], [4.0, 8.88, 7.33], [3.02, 2.14, 4.53], [3.06, 5.37, 0.75], [5.03, 1.76, 3.14], [3.33, 0.33, 1.07], [6.72, 3.28, 2.38], [7.0, 5.72, 2.89], [5.16, 4.25, 0.04], [0.35, 5.83, 6.65], [1.35, 8.05, 7.51], [1.52, 7.4, 5.08], [5.04, 7.94, 0.3], [8.02, 4.64, 0.8], [7.34, 5.24, 7.84], [6.08, 7.35, 7.33], [5.24, 2.94, 5.26], [0.68, 1.16, 7.91], [3.59, 6.73, 7.9], [1.53, 4.4, 2.08], [4.92, 5.75, 4.52], [5.49, 4.95, 6.71], [4.88, 0.49, 5.02], [2.79, 6.36, 3.17], [6.62, 3.04, 7.51], [8.3, 3.9, 5.73], [4.82, 7.61, 2.64], [9.21, 3.66, 8.07], [6.31, 0.6, 6.98], [7.86, 8.6, 5.95], [9.21, 2.96, 3.61], [2.14, 4.72, 7.91], [4.48, 4.41, 2.52], [7.17, 6.35, 5.31], [7.34, 1.59, 4.68], [1.61, 2.84, 6.44], [0.7, 5.21, 4.25]]}}, "density": {"method": "It's an input.", "g_per_cm3": 2.52}, "pressure": {"method": "The static pressure at that density, in r²SCAN+rVV10 by our DFT code.", "known_error": "It was within 1.5 GPa of VASP's in 19 films. It depends on the quench, and isn't a prediction of a deposited film's stress.", "gpa": 1.8}, "thermal_conductivity": {"method": "Calculated by the harmonic theory of Allen and Feldman, in r²SCAN+rVV10 without spin, by our plane-wave PAW DFT code. That relaxed the cell's atoms again at its volume, to 0.003 eV/Å, and found its force constants by perturbation theory, at 500 eV and the k-point (¼, ¼, ¼). They were interpolated to 4×4×4 wavevectors, with the long-ranged forces of the Born charges. A mode's diffusivity sums its couplings to the others by the heat flux, and we gave that sum's delta function a Gaussian's standard deviation of 2.4 meV, which is four spacings of the lower half of the modes. The modes have Bose–Einstein statistics, and the structure is frozen at every temperature. Anharmonicity, the long free paths of sound waves, any electrons' heat and a film's interfaces are left out.", "known_error": "It failed its check, and can read far too low. For 17 films of silicon nitride, silicon and carbon at room temperature, it gave a median 0.7 of the measured value, and 0.4 to 1.0 for eight in ten. It told them apart no better than one constant does. Hydrogenated silicon came out at a third of the measured value, and a bulk diamond-like carbon at under a tenth. Three carbon films read 0.8 to 1.5 at room temperature, and 0.4 to 0.9 at 100 K.", "cautions": ["Some of these results are doubtful; see the notes after them."], "at_300_k_w_per_m_k": 1.67, "along_x_y_and_z_at_300_k_w_per_m_k": [1.32, 2.11, 1.58], "by_temperature_w_per_m_k": {"100 K": 0.439, "150 K": 0.788, "200 K": 1.12, "250 K": 1.42, "300 K": 1.67, "400 K": 2.03, "500 K": 2.27, "600 K": 2.44}, "notes_on_the_results": {"cautions": ["In this cell, halving or doubling the Gaussian changes the value at 100 K by 26%."]}}, "dielectric_response": {"method": "Perturbation theory in r²SCAN+rVV10 by our DFT code, on a shifted 2×2×2 mesh, with the ions' part from the harmonic modes at Γ. One soft mode can dominate that part in a cell.", "known_error": "These weren't checked against measurements, and defect levels in a quenched cell's gap can inflate them. In 16 cells the electronic constant was a median 7% above that of a method in VASP, and the static one 11%.", "electronic_dielectric_constant": 5.56, "static_dielectric_constant": 8.32, "mean_born_charges_e": {"B": 1.52, "N": -2.28}}, "notes_on_the_results": {"remarks": ["1 of the 6 melts ended with crystallites or stacked layers, and is left out."]}, "run_times": ["r²SCAN+rVV10 relaxation, perturbation theory with a field and Allen–Feldman sums in our DFT code (100 atoms): 382 s on 16 vCPUs (AMD EPYC)."]}